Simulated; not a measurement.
{"formula": "BaMg9Ag2", "space_group": "I4_1/amd", "property": "plasma frequency and Fermi velocity", "method": {"name": "r²SCAN", "program": "The DFT code and BoltzTraP2 26.3.1", "known_error": "In our tests on 28 metals, its plasma frequencies missed the measured ones by 13% in the median and were mostly too high, most of all in the magnets Fe and FeSn, at 1.7 and 2.6 times the measured."}, "notes": ["BoltzTraP2 interpolated the bands from 1881 irreducible k-points. The sums over the Fermi surface are at 300 K, without spin–orbit coupling. The plasma frequency is Drude's, unscreened. All electrons are taken to have one mean free path λ, which isn't calculated. Correlations that make electrons heavier are left out."], "structure": {"origin_choice": 2, "cell": {"a": 12.117, "c": 7.842}, "sites": [["Ba", "4a", 0, 0.75, 0.125], ["Mg", "4b", 0, 0.25, 0.375], ["Mg", "32i", 0.124, 0.0488, 0.1935], ["Ag", "8d", 0, 0, 0.5]], "relaxed_in": "r²SCAN", "starting_structure": "a calculated one from the Alexandria database"}, "values": {"plasma_frequency_eV": 3.2, "rms_fermi_velocity_1e5_m_per_s": 4.33, "resistivity_times_mean_free_path_1e-16_ohm_m2": 23.2, "lowest_plasma_frequency_eV": 2.36, "highest_plasma_frequency_eV": 3.54, "resistivity_times_mean_free_path_along_best_axis_1e-16_ohm_m2": 19.4, "resistivity_times_mean_free_path_along_worst_axis_1e-16_ohm_m2": 38.2}, "ground_state": {"method": "r²SCAN", "program": "dft", "energy_above_hull_meV_per_atom": 0, "magnetic_order": "none"}, "notes_on_the_results": {"notes": ["The plasma frequency is 3.54 eV in the ab plane and 2.36 along c, with a root mean square of 3.20. On their own k-mesh, these sums have 0.50 states per eV and atom at the Fermi level.", "The resistivity times λ is 19.4 × 10⁻¹⁶ Ω m² in the ab plane and 38.2 along c, with a harmonic mean of 23.2."]}, "run_times": {"this_property": ["r²SCAN single point with band energies, 12 runs (24 atoms, 96 k-points): from 12 s (bands at 26 k-points) to 2.3 min (bands at 941 k-points) on 16 vCPUs, summing to 13 min.", "BoltzTraP2, band interpolation and Boltzmann transport, 6 runs (24 atoms): from 2 s (9 bands, 26 irreducible k-points) to 27 s (10 bands, 1,881 irreducible k-points) on 4 vCPUs (Intel Xeon), summing to 46 s.", "Together these used 3.6 vCPU-hours."]}}